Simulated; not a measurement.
{"formula": "CaAlAsO", "space_group": "P6_3mc", "property": "large polarons", "method": {"name": "r²SCAN, by Fröhlich's model and Feynman's solution of it, from the band masses, the Born charges and the vibrations at Γ", "program": "dft", "known_error": "In our tests on six simple semiconductors and halides, the electrons' coupling lay within 20% of the value that follows from measurements in five (listed by Devreese, arXiv:cond-mat/0004497) and was half of it in CuCl (whose measured phonon we took from memory), and holes, edges of d or f bands and compounds of Pb, Bi or Po weren't tested."}, "notes": ["Spin–orbit coupling is left out. Where an edge is made of the levels of As, other than s levels, it can change that carrier's mass severalfold, and the other values change with the mass.", "Masses are in electron masses, at the polar phonons' energy from each band edge, and α is the Fröhlich coupling. The model leaves out short-range forces, which can trap a carrier whatever its α.", "The remaining notes are on the crystal's structure and ground state.", "The gap in r²SCAN is typically 20 to 30% too narrow, by our tests."], "structure": {"cell": {"a": 3.898, "c": 11.277}, "sites": [["Ca", "2b", "1/3", "2/3", 0], ["Al", "2a", 0, 0, 0.2195], ["As", "2b", "1/3", "2/3", 0.3025], ["O", "2a", 0, 0, 0.0642]], "relaxed_in": "r²SCAN", "starting_structure": "a calculated one from the Alexandria database"}, "values": {"electron_frohlich_coupling": 1.07, "electron_polaron_binding_meV": 50, "electron_polaron_mass_m_e": 0.42, "hole_frohlich_coupling": 1.29, "hole_polaron_binding_meV": 61, "hole_polaron_mass_m_e": 0.98, "mean_longitudinal_polar_phonon_meV": 47}, "ground_state": {"method": "r²SCAN", "program": "dft", "energy_above_hull_meV_per_atom": 44, "magnetic_order": "none"}, "notes_on_the_results": {"notes": ["ε∞ is 5.79 and ε₀ is 11.6, and 1/ε∞ − 1/ε₀, as a mean over directions, is 0.0875. The longitudinal polar modes that screen most lie between 24 and 93 meV. One mean stands for them only roughly.", "Electrons, at M: the conductivity mass is 0.32, and α uses ⟨√m⟩² = 0.45. Summed over the polar modes, α is 1.07, and with a mean phonon of 47 meV the length √(ħ/2mω) is 13.4 Å. The polaron is bound by 50.4 meV, and its mass is 0.42. With the band's anisotropy, the coupling is taken to add to the polaron's mass as α = 1.44 would in a round band. By direction and band, the masses run from about 0.13 to 1.4 or more, so one mass stands for them only roughly.", "Holes, at Γ: the conductivity mass is 0.74, and α uses ⟨√m⟩² = 0.65, over 2 bands. Summed over the polar modes, α is 1.29, and with a mean phonon of 46 meV the length √(ħ/2mω) is 11.2 Å. The polaron is bound by 61.0 meV, and its mass is 0.98. With the band's anisotropy, the coupling is taken to add to the polaron's mass as α = 1.50 would in a round band. By direction and band, the masses run from about 0.14 to 3.9 or more, so one mass stands for them only roughly."]}, "run_times": {"this_property": ["r²SCAN DFPT Γ-point phonons, permittivity and Born charges with their ground state (8 atoms, 147 k-points, 484-point k-mesh for the density and further k-points of its own for the field's response): 39 s on 16 vCPUs (AMD EPYC).", "r²SCAN single point with band energies, 2 runs (8 atoms, 72 k-points): 10 s (bands at 42 k-points) and 11 s (bands at 49 k-points) on 4 vCPUs (AMD EPYC).", "Together these used 12 vCPU-minutes."]}}